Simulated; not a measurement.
{"material": "amorphous Ga₇₉Si₂₁ oxide", "nominal_atomic_percent": {"Ga": 30.33, "O": 61.61, "Si": 8.06}, "how_its_cells_were_made": "The learned potential PET-MAD-S 1.6 cooled 6 melts of about 99 atoms (starting temperature 3600 to 4000 K) at 79 to 89 K/ps, with its pressure corrected to DFT's, to 45% of their starting temperature, and then to 300 K in a few ps. VASP, in r²SCAN+rVV10 without spin, then relaxed each glass's atoms and volume at 0 K. Springs kept the hot anions from pairing. So fast a quench leaves more disorder than a real glass has, and the composition may really crystallise or unmix.", "cell": "Number 4 of 6. One cell's values scatter about the glass's.", "atoms_in_the_cell": {"Ga": 30, "O": 61, "Si": 8}, "structure": {"method": "A learned potential's quench, last relaxed in r²SCAN+rVV10 by our DFT code.", "cubic_cell_side_angstrom": 10.609, "positions_angstrom": {"Ga": [[2.72, 10.25, 0.57], [8.99, 0.37, 0.03], [1.57, 2.31, 9.56], [1.96, 4.13, 1.44], [6.06, 9.77, 10.55], [5.37, 6.15, 7.1], [5.24, 8.92, 2.94], [0.76, 4.37, 3.92], [0.45, 8.59, 9.32], [8.54, 8.55, 5.35], [3.02, 2.91, 5.52], [5.92, 0.66, 4.53], [8.23, 4.08, 3.25], [10.13, 6.14, 1.31], [6.53, 1.6, 1.75], [6.55, 4.32, 9.1], [9.57, 3.71, 0.23], [6.91, 1.65, 7.28], [0.53, 0.09, 5.01], [7.92, 8.64, 2.32], [9.65, 0.07, 7.62], [0.13, 7.25, 6.12], [4.47, 1.84, 9.65], [8.96, 1.76, 4.55], [2.91, 5.78, 5.44], [3.33, 0.29, 5.37], [8.36, 5.08, 6.39], [0.27, 5.59, 8.73], [4.2, 8.34, 5.94], [0.59, 1.37, 1.92]], "O": [[9.76, 9.92, 9.37], [2.14, 10.01, 4.21], [9.67, 3.63, 4.42], [5.72, 4.59, 2.75], [0.86, 3.72, 0.01], [1.32, 2.88, 2.69], [7.02, 5.47, 7.63], [9.2, 9.72, 1.47], [10.25, 0.82, 3.5], [9.9, 4.55, 7.54], [4.98, 5.44, 5.3], [5.67, 0.33, 2.76], [8.13, 3.2, 6.81], [4.48, 0.1, 10.47], [4.82, 9.67, 4.73], [2.22, 9.35, 9.49], [3.26, 3.28, 9.47], [6.32, 8.69, 1.41], [1.0, 10.11, 1.44], [7.18, 0.63, 0.29], [1.91, 1.45, 5.65], [5.83, 2.58, 8.56], [3.04, 4.12, 6.91], [4.74, 5.21, 8.58], [8.22, 9.34, 7.03], [7.57, 9.25, 4.0], [3.33, 9.74, 6.89], [1.03, 5.88, 5.35], [9.36, 7.5, 2.3], [5.81, 7.2, 3.5], [9.8, 5.62, 10.2], [8.46, 1.34, 8.32], [3.14, 7.6, 4.4], [6.21, 4.9, 0.18], [5.22, 2.63, 0.93], [5.92, 8.03, 6.75], [8.95, 6.79, 5.86], [3.62, 4.76, 1.2], [5.94, 0.04, 7.4], [0.85, 10.06, 7.47], [8.36, 3.54, 9.42], [7.4, 5.15, 4.51], [7.31, 1.29, 5.42], [0.97, 8.13, 2.9], [9.83, 0.94, 6.0], [7.69, 2.33, 2.99], [2.13, 1.42, 0.52], [0.91, 5.43, 2.34], [8.92, 4.65, 1.71], [2.06, 5.52, 8.91], [6.67, 8.8, 9.18], [3.46, 9.05, 2.15], [2.64, 4.26, 4.35], [0.36, 7.84, 0.4], [0.23, 7.34, 7.99], [0.09, 2.29, 8.46], [2.82, 1.11, 8.51], [3.57, 6.87, 6.83], [4.48, 1.74, 5.2], [9.77, 1.85, 0.75], [10.39, 8.9, 5.3]], "Si": [[6.68, 9.24, 7.63], [3.25, 4.58, 8.47], [5.91, 5.67, 3.98], [9.24, 2.98, 8.08], [2.4, 8.63, 3.37], [2.33, 10.25, 8.09], [10.6, 8.77, 1.72], [5.15, 4.29, 1.22]]}}, "density": {"method": "The volume that VASP's r²SCAN+rVV10 gave after the learned potential's quench.", "known_error": "It was 4% from the measured density (root mean square) in 45 oxide glasses and dense films.", "g_per_cm3": 4.58}, "thermal_conductivity": {"method": "Calculated by the harmonic theory of Allen and Feldman, in r²SCAN+rVV10 without spin, by our plane-wave PAW DFT code. That relaxed the cell's atoms again at its volume, to 0.003 eV/Å, and found its force constants by perturbation theory, at 500 eV and Γ. They were interpolated to 4×4×4 wavevectors, with the long-ranged forces of the Born charges. A mode's diffusivity sums its couplings to the others by the heat flux, and we gave that sum's delta function a Gaussian's standard deviation of 1.2 meV, which is four spacings of the lower half of the modes. The modes have Bose–Einstein statistics, and the structure is frozen at every temperature. Anharmonicity, the long free paths of sound waves, any electrons' heat and a film's interfaces are left out.", "known_error": "It usually reads low, and it failed its check on films. For about 55 bulk oxide glasses at room temperature, it gave a median 0.8 of the measured value, and 0.65 to 1.1 for eight in ten. About a quarter of those were measured as diffusivities, which we multiplied by our own heat capacities. For 19 oxide and nitride films the median was 0.8 too, but that range was 0.5 to 1.6, and it predicted the changes between one laboratory's films no better than assuming none. In–Zn and In–Ga–Zn oxides read 0.45 to 0.75, and no oxide of Hf or Zr could be checked. Other temperatures are nearly unchecked, and the cold values can be much lower still, as Si₃N₄'s was at 100 K.", "at_300_k_w_per_m_k": 0.794, "along_x_y_and_z_at_300_k_w_per_m_k": [0.83, 0.771, 0.782], "by_temperature_w_per_m_k": {"100 K": 0.419, "150 K": 0.569, "200 K": 0.671, "250 K": 0.743, "300 K": 0.794, "400 K": 0.86, "500 K": 0.898, "600 K": 0.921}}, "dielectric_response": {"method": "Perturbation theory in r²SCAN+rVV10 by our DFT code, on a shifted 2×2×2 mesh, with the ions' part from the harmonic modes at Γ. One soft mode can dominate that part in a cell.", "known_error": "These weren't themselves checked against measurements. In 356 oxide cells both constants were a median 2% above those of a method in VASP, whose static constant erred by about 25% against measured oxides. That one was 1.6 to 1.8 times too high for five of nine films with much La or Zr, and only 0.4 to 0.6 of the four highest measured constants, those of Nb₂O₅, SrTa₂O₆, LaLuO₃ and a bismuth borate.", "electronic_dielectric_constant": 3.21, "static_dielectric_constant": 9.87, "mean_born_charges_e": {"Ga": 2.96, "O": -1.89, "Si": 3.33}}, "run_times": ["r²SCAN+rVV10 relaxation, perturbation theory with a field and Allen–Feldman sums in our DFT code (99 atoms): 628 s on 16 vCPUs (AMD EPYC)."]}